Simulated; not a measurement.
{"material": "amorphous SiO₂/largely crystalline HfO₂ with an oxide layer of Ga", "family": "dipole layers between amorphous silica and largely crystalline hafnia", "design": {"dopant": "Ga", "codopant": null, "share": 50}, "added_cations_1e14_per_cm2": {"Ga": 7.26}, "method": "Learned potentials made this structure. NEP89 quenched the two films, and PET-MAD relaxed them, and then, with every mass set to 25 u, melted the middle of the stack at 5000 K, held it at 3200 K for 4.5 ps, cooled it to 1400 K in 9 ps and then to 100 K, and relaxed it. r²SCAN at 500 eV (PAW, Γ point, dipole correction) then relaxed it for up to 12 steps, towards 0.12 eV/Å. Atoms tagged 0 stayed where the potentials put them, and those tagged 2 moved as one body. The undoped stacks' and crystalline oxides' values were calculated beforehand in the DFT code, with the same PAW files. A threshold shift is the vacuum step of a blank, which is the same stack with a layer of HfO₂, less this stack's.", "check_against_measurements": "This method missed its check: for six elements, differences between mean shifts were 0.32 V off, where 0.25 was allowed and predicting no change gives 0.44. That supports a large change's direction, and not its size. The other quantities are unchecked. No measured shift was compared for Ga.", "limits": "There is no silicon channel, gate metal or fixed charge, and the layer was put at the interface by hand. The potentials have no explicit long-range electrostatics. PET-MAD's energies favour large dipoles more than r²SCAN's do, so it probably exaggerates differences between layers. The slab's free faces can set its gap. The melt's height is fixed by an assumed volume for each oxide, which the added thickness mostly repeats.", "note": "This is one small glass. Its step scatters from glass to glass by 0.6 to 1.2 V, depending on the layer, so only the mean of many is a prediction. A state's shares are as the DFT code divides it among the atoms, and another division would give other shares.", "zero_of_the_shifts": "The blank only adds HfO₂ to HfO₂, which should shift nothing, yet its vacuum step lies 0.26 ± 0.05 V from that of the stack with no layer, for an unknown cause. So the zero of these shifts is unsure by about that much, and those from the blank were mostly more negative than the measured ones.", "threshold_shift_of_all_cells_V": {"mean": 0.137, "standard_error": 0.067, "cells": 128, "mean_from_the_stack_with_no_layer": 0.402}, "r2SCAN": {"vacuum_step_hafnia_less_silica_eV": -1.582, "slab_gap_eV": 4.077, "highest_filled_state_shares": {"O": 0.94, "Si": 0.0, "Hf": 0.01, "Ga": 0.05}, "lowest_empty_state_shares": {"O": 0.58, "Si": 0.05, "Hf": 0.09, "Ga": 0.28}, "threshold_shift_V": -0.036, "largest_force_left_eV_per_angstrom": 0.09, "dopants": {"Ga": {"effective_coordination_number": 4.05, "oxygen_bond_angstrom": 1.867, "share_of_its_oxygens_on_Si": 0.38, "share_of_its_oxygens_on_Hf": 0.62}}, "Si_O_Si_bridges": 42, "oxygens_on_one_Si": 12, "O_O_bonds": 0}, "structure_from_the_learned_potentials": {"cell_angstrom": [10.5, 10.5, 28.0], "elements": "O O O O Si O Si O O O O O Si O O Si Si Si O Si Si O O O Si O Si O O Si O O O Si O O O O O Si Si O O Si O O O O O Si Si O O O O O O Si Si O Si O O O Si Si O O Si O O Si O O Hf Hf O O O O O O O O O Hf Hf O Hf O Hf Hf Hf Hf O O Hf O Hf O O O O O O O O Hf Hf O Hf Hf Hf O O O Hf O O O O O O Hf O Hf O O O O O O Hf Hf O O O Hf O O O O Hf Hf O Ga Ga O O Ga Ga Ga O O O O O O O Ga Ga O O Ga", "tags": "10110000110111101011100100001110110111110001000101110100000011100101001011211212112221121211122221221211121222221122222121121111121221211112221211111111111111111111", "positions_angstrom": [[9.521, 9.354, 15.52], [8.443, 6.073, 7.604], [6.185, 5.221, 11.975], [5.422, 0.097, 11.91], [9.724, 2.888, 8.086], [2.887, 0.908, 7.79], [4.263, 3.494, 6.758], [10.034, 6.24, 5.595], [0.814, 9.294, 9.846], [1.829, 9.365, 12.342], [4.219, 4.968, 6.091], [9.617, 6.355, 10.122], [3.789, 1.708, 8.936], [5.136, 6.808, 10.079], [8.899, 5.923, 12.786], [7.697, 0.242, 5.616], [3.236, 2.236, 11.781], [8.454, 5.959, 5.971], [7.538, 1.4, 11.066], [2.491, 4.955, 11.799], [5.119, 4.314, 12.795], [3.634, 6.554, 7.953], [2.22, 6.694, 5.789], [2.962, 1.102, 12.898], [1.938, 1.7, 6.704], [7.77, 4.581, 5.381], [6.352, 8.117, 5.875], [4.83, 7.526, 5.731], [7.356, 5.213, 9.681], [6.253, 0.524, 10.558], [9.241, 3.425, 11.564], [3.028, 2.708, 6.002], [8.915, 8.779, 8.741], [8.853, 5.463, 9.028], [8.655, 2.882, 6.898], [9.342, 1.931, 9.336], [3.734, 5.158, 12.886], [2.112, 3.373, 11.941], [2.96, 1.638, 10.321], [9.108, 1.926, 10.965], [7.491, 9.409, 8.259], [9.236, 10.458, 5.172], [0.541, 7.594, 7.689], [1.274, 8.442, 11.152], [6.641, 9.567, 5.143], [3.904, 3.24, 8.35], [10.012, 4.357, 8.72], [6.769, 9.777, 9.654], [6.643, 8.289, 7.458], [3.57, 6.586, 9.617], [6.5, 6.184, 10.68], [6.601, 0.833, 14.425], [7.672, 0.173, 7.25], [3.119, 5.168, 10.299], [0.144, 10.117, 7.457], [0.609, 8.67, 5.288], [5.844, 3.1, 6.587], [0.024, 8.908, 8.537], [0.727, 7.261, 6.089], [7.322, 1.73, 5.063], [9.083, 6.997, 11.513], [4.717, 2.877, 12.114], [2.537, 7.598, 10.428], [1.306, 0.767, 5.532], [0.179, 10.134, 5.826], [5.879, 7.972, 15.436], [0.671, 2.4, 7.505], [7.503, 7.363, 11.234], [3.73, 6.478, 6.355], [7.495, 7.1, 5.329], [5.272, 1.252, 9.427], [7.357, 3.101, 5.97], [10.359, 0.449, 17.377], [4.339, 1.788, 15.266], [7.408, 7.155, 22.508], [1.144, 3.685, 18.69], [10.389, 5.377, 19.122], [8.556, 1.905, 22.936], [6.765, 2.448, 16.966], [8.882, 3.656, 21.123], [7.438, 8.948, 19.062], [7.867, 0.142, 17.355], [3.306, 5.402, 22.934], [0.908, 3.652, 20.931], [0.869, 8.904, 22.889], [1.153, 0.266, 18.847], [8.788, 2.028, 17.711], [8.557, 8.903, 22.937], [6.2, 3.455, 18.759], [6.157, 3.657, 20.924], [4.742, 0.25, 13.796], [3.603, 8.958, 17.443], [1.135, 7.18, 18.796], [7.408, 3.655, 22.51], [3.312, 8.909, 22.933], [6.116, 8.906, 22.878], [4.748, 8.907, 21.403], [2.269, 9.046, 18.976], [10.0, 8.906, 21.414], [3.311, 1.906, 22.932], [2.132, 4.251, 17.044], [3.628, 3.655, 21.116], [8.045, 4.16, 18.327], [10.328, 7.184, 17.231], [4.981, 1.857, 19.316], [3.632, 7.156, 21.123], [2.429, 5.385, 19.278], [4.747, 1.907, 21.403], [7.411, 0.154, 22.51], [0.867, 1.907, 22.891], [9.999, 1.906, 21.415], [2.161, 3.654, 22.513], [6.317, 0.224, 18.805], [0.34, 4.025, 14.204], [8.88, 7.158, 21.118], [6.111, 5.406, 22.88], [2.161, 7.155, 22.514], [6.158, 7.154, 20.922], [0.91, 7.158, 20.93], [2.623, 7.136, 17.328], [3.631, 0.158, 21.116], [10.218, 8.879, 19.196], [8.819, 1.781, 15.554], [2.166, 0.155, 22.515], [4.757, 9.036, 14.84], [6.251, 7.316, 18.838], [5.269, 5.461, 19.111], [10.352, 2.001, 19.304], [7.522, 1.807, 19.287], [0.864, 5.41, 22.882], [5.181, 7.438, 16.904], [8.554, 5.408, 22.933], [4.745, 5.405, 21.405], [3.563, 5.365, 17.676], [6.115, 1.908, 22.877], [4.904, 8.826, 19.21], [7.863, 6.863, 17.748], [9.191, 5.37, 17.229], [2.212, 9.95, 16.458], [8.884, 0.155, 21.124], [0.91, 0.154, 20.934], [6.159, 0.154, 20.924], [8.874, 8.697, 17.554], [9.995, 5.408, 21.409], [6.167, 6.787, 14.408], [7.473, 5.587, 14.056], [1.081, 0.484, 12.746], [4.765, 0.178, 17.409], [4.62, 3.616, 17.39], [3.904, 1.867, 17.199], [0.578, 10.268, 15.767], [10.355, 2.657, 15.14], [6.086, 4.0, 14.113], [10.244, 3.433, 17.045], [1.107, 5.683, 12.069], [7.19, 8.785, 15.878], [8.414, 5.089, 15.482], [10.281, 8.024, 11.805], [10.158, 0.959, 11.744], [8.001, 0.036, 15.413], [10.26, 4.512, 12.601], [0.759, 1.067, 14.495], [2.336, 1.829, 18.281], [6.097, 2.492, 15.294]]}, "structure_after_r2SCAN": {"cell_angstrom": [10.5, 10.5, 28.0], "elements": "O O O O Si O Si O O O O O Si O O Si Si Si O Si Si O O O Si O Si O O Si O O O Si O O O O O Si Si O O Si O O O O O Si Si O O O O O O Si Si O Si O O O Si Si O O Si O O Si O O Hf Hf O O O O O O O O O Hf Hf O Hf O Hf Hf Hf Hf O O Hf O Hf O O O O O O O O Hf Hf O Hf Hf Hf O O O Hf O O O O O O Hf O Hf O O O O O O Hf Hf O O O Hf O O O O Hf Hf O Ga Ga O O Ga Ga Ga O O O O O O O Ga Ga O O Ga", "tags": "10110000110111101011100100001110110111110001000101110100000011100101001011211212112221121211122221221211121222221122222121121111121221211112221211111111111111111111", "positions_angstrom": [[9.379, 9.215, 15.15], [8.443, 6.073, 7.604], [6.192, 5.152, 11.909], [5.288, 0.026, 11.773], [9.724, 2.888, 8.086], [2.887, 0.908, 7.79], [4.263, 3.494, 6.758], [10.034, 6.24, 5.595], [0.849, 9.275, 9.83], [1.836, 9.318, 12.33], [4.219, 4.968, 6.091], [9.622, 6.401, 10.064], [3.781, 1.706, 8.905], [5.119, 6.764, 10.071], [8.88, 5.916, 12.661], [7.697, 0.242, 5.616], [3.139, 2.255, 11.663], [8.454, 5.959, 5.971], [7.465, 1.378, 11.052], [2.427, 4.96, 11.705], [5.033, 4.277, 12.667], [3.634, 6.554, 7.953], [2.22, 6.694, 5.789], [2.86, 1.107, 12.749], [1.938, 1.7, 6.704], [7.77, 4.581, 5.381], [6.352, 8.117, 5.875], [4.83, 7.526, 5.731], [7.372, 5.195, 9.664], [6.197, 0.505, 10.507], [9.174, 3.391, 11.544], [3.028, 2.708, 6.002], [8.916, 8.793, 8.759], [8.861, 5.462, 9.011], [8.655, 2.882, 6.898], [9.263, 1.934, 9.298], [3.676, 5.155, 12.781], [2.015, 3.386, 11.822], [2.877, 1.619, 10.228], [9.026, 1.908, 10.916], [7.491, 9.409, 8.259], [9.236, 10.458, 5.172], [0.541, 7.594, 7.689], [1.276, 8.401, 11.133], [6.641, 9.567, 5.143], [3.904, 3.24, 8.35], [10.012, 4.357, 8.72], [6.74, 9.757, 9.634], [6.643, 8.289, 7.458], [3.558, 6.569, 9.594], [6.498, 6.168, 10.635], [6.427, 0.681, 14.176], [7.672, 0.173, 7.25], [3.071, 5.146, 10.216], [0.144, 10.117, 7.457], [0.609, 8.67, 5.288], [5.844, 3.1, 6.587], [0.024, 8.908, 8.537], [0.727, 7.261, 6.089], [7.322, 1.73, 5.063], [9.067, 7.029, 11.448], [4.623, 2.892, 11.911], [2.549, 7.574, 10.433], [1.306, 0.767, 5.532], [0.179, 10.134, 5.826], [5.736, 7.83, 15.134], [0.671, 2.4, 7.505], [7.477, 7.369, 11.177], [3.73, 6.478, 6.355], [7.495, 7.1, 5.329], [5.257, 1.253, 9.375], [7.357, 3.101, 5.97], [10.239, 0.303, 17.024], [4.201, 1.65, 15.023], [7.312, 6.986, 22.117], [1.061, 3.515, 18.327], [10.281, 5.219, 18.742], [8.459, 1.736, 22.545], [6.619, 2.176, 16.702], [8.786, 3.488, 20.732], [7.336, 8.772, 18.68], [7.793, -0.023, 17.021], [3.209, 5.232, 22.542], [0.812, 3.483, 20.539], [0.773, 8.736, 22.497], [1.061, 0.073, 18.46], [8.688, 1.863, 17.392], [8.461, 8.734, 22.545], [6.111, 3.319, 18.405], [6.06, 3.488, 20.532], [4.548, 0.11, 13.623], [3.502, 8.775, 17.083], [1.034, 7.015, 18.403], [7.312, 3.486, 22.118], [3.215, 8.74, 22.541], [6.019, 8.738, 22.486], [4.651, 8.738, 21.012], [2.184, 8.857, 18.634], [9.903, 8.737, 21.023], [3.214, 1.737, 22.541], [2.046, 4.062, 16.68], [3.531, 3.486, 20.724], [7.937, 3.988, 17.933], [10.229, 7.023, 16.835], [4.863, 1.704, 18.909], [3.535, 6.987, 20.732], [2.329, 5.228, 18.89], [4.651, 1.738, 21.011], [7.315, -0.015, 22.118], [0.77, 1.738, 22.5], [9.902, 1.737, 21.024], [2.064, 3.485, 22.122], [6.234, 0.068, 18.422], [0.341, 3.965, 14.065], [8.784, 6.989, 20.726], [6.014, 5.237, 22.489], [2.064, 6.986, 22.122], [6.061, 6.985, 20.53], [0.814, 6.989, 20.538], [2.501, 6.973, 16.93], [3.534, -0.011, 20.725], [10.124, 8.714, 18.802], [8.68, 1.664, 15.218], [2.069, -0.014, 22.123], [4.549, 8.857, 14.615], [6.155, 7.143, 18.462], [5.156, 5.301, 18.754], [10.262, 1.828, 18.939], [7.421, 1.646, 18.967], [0.767, 5.241, 22.49], [5.073, 7.231, 16.569], [8.457, 5.239, 22.541], [4.648, 5.236, 21.014], [3.46, 5.21, 17.286], [6.018, 1.739, 22.485], [4.806, 8.64, 18.829], [7.763, 6.687, 17.363], [9.104, 5.208, 16.864], [2.057, 9.808, 16.202], [8.787, -0.014, 20.732], [0.813, -0.015, 20.542], [6.062, -0.014, 20.532], [8.763, 8.522, 17.178], [9.898, 5.24, 21.017], [6.063, 6.688, 14.081], [7.358, 5.468, 13.772], [1.034, 0.45, 12.565], [4.653, -0.008, 17.062], [4.554, 3.49, 17.012], [3.84, 1.72, 16.961], [0.444, 10.099, 15.442], [10.236, 2.55, 14.868], [5.922, 3.898, 13.986], [10.142, 3.274, 16.728], [1.067, 5.719, 11.987], [7.032, 8.667, 15.562], [8.3, 4.872, 15.142], [10.253, 8.06, 11.768], [10.09, 0.897, 11.608], [7.867, -0.094, 15.086], [10.223, 4.525, 12.508], [0.679, 0.991, 14.294], [2.24, 1.674, 17.971], [5.964, 2.343, 15.039]]}, "run_times": ["melt and quench of 2 cells with the learned potential PET-MAD, 64 runs (164 atoms): 2,658 to 6,344 s each on 4 vCPUs (AMD EPYC, Intel Xeon).", "r²SCAN relaxation, 128 runs (164 atoms): 89 to 1,094 s each on 16 vCPUs (AMD EPYC, Intel Xeon).", "HSE06 single point, 4 runs (164 atoms): 358 to 728 s each on 16 vCPUs (AMD EPYC, Intel Xeon)."]}